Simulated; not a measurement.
{"material": "amorphous SiO₂/largely crystalline HfO₂ with an oxide layer of 50% In and 50% U", "family": "dipole layers between amorphous silica and largely crystalline hafnia", "design": {"dopant": "U", "codopant": "In", "share": 50}, "added_cations_1e14_per_cm2": {"In": 3.63, "U": 3.63}, "method": "Learned potentials made this structure. NEP89 quenched the two films, and PET-MAD relaxed them, and then, with every mass set to 25 u, melted the middle of the stack at 5000 K, held it at 3200 K for 4.5 ps, cooled it to 1400 K in 9 ps and then to 100 K, and relaxed it. r²SCAN at 500 eV (PAW, Γ point, dipole correction) then relaxed it for up to 12 steps, towards 0.12 eV/Å. Atoms tagged 0 stayed where the potentials put them, and those tagged 2 moved as one body. The undoped stacks' and crystalline oxides' values were calculated beforehand in the DFT code, with the same PAW files. A threshold shift is the vacuum step of a blank, which is the same stack with a layer of HfO₂, less this stack's.", "check_against_measurements": "This method missed its check: for six elements, differences between mean shifts were 0.32 V off, where 0.25 was allowed and predicting no change gives 0.44. That supports a large change's direction, and not its size. The other quantities are unchecked. No measured shift was compared for In. No measured shift was compared for U.", "limits": "There is no silicon channel, gate metal or fixed charge, and the layer was put at the interface by hand. The potentials have no explicit long-range electrostatics. PET-MAD's energies favour large dipoles more than r²SCAN's do, so it probably exaggerates differences between layers. The slab's free faces can set its gap. The melt's height is fixed by an assumed volume for each oxide, which the added thickness mostly repeats.", "note": "This is one small glass. Its step scatters from glass to glass by 0.6 to 1.2 V, depending on the layer, so only the mean of many is a prediction. A state's shares are as the DFT code divides it among the atoms, and another division would give other shares.", "zero_of_the_shifts": "The blank only adds HfO₂ to HfO₂, which should shift nothing, yet its vacuum step lies 0.26 ± 0.05 V from that of the stack with no layer, for an unknown cause. So the zero of these shifts is unsure by about that much, and those from the blank were mostly more negative than the measured ones. This layer's mean shift is negative from the blank and positive from the stack with no layer, so the calculation doesn't show which way it moves a threshold.", "threshold_shift_of_all_cells_V": {"mean": -0.14, "standard_error": 0.062, "cells": 125, "mean_from_the_stack_with_no_layer": 0.115}, "r2SCAN": {"vacuum_step_hafnia_less_silica_eV": -0.393, "slab_gap_eV": 0.914, "highest_filled_state_shares": {"O": 0.96, "Si": 0.0, "Hf": 0.04, "U": 0.0, "In": 0.0}, "lowest_empty_state_shares": {"O": 0.11, "Si": 0.0, "Hf": 0.0, "U": 0.88, "In": 0.0}, "threshold_shift_V": -0.752, "largest_force_left_eV_per_angstrom": 0.162, "dopants": {"In": {"effective_coordination_number": 4.67, "oxygen_bond_angstrom": 2.121, "share_of_its_oxygens_on_Si": 0.33, "share_of_its_oxygens_on_Hf": 0.72}, "U": {"effective_coordination_number": 4.21, "oxygen_bond_angstrom": 2.032, "share_of_its_oxygens_on_Si": 0.12, "share_of_its_oxygens_on_Hf": 0.71}}, "Si_O_Si_bridges": 42, "oxygens_on_one_Si": 12, "O_O_bonds": 0}, "structure_from_the_learned_potentials": {"cell_angstrom": [10.5, 10.5, 30.0], "elements": "O O O O O O O O O Si O O Si Si O Si Si Si O O O O O O O Si O O O O O Si O O O O O O O O O O Si Si Si O Si O O O Si O O O Si Si O O Si Si Si O Si O Si Si O O Si O Si Si O Hf O O Hf Hf Hf O O Hf Hf O O O O Hf O O O O Hf Hf Hf Hf Hf O O O O Hf Hf O O O Hf O Hf O O O Hf Hf O O Hf O O Hf O Hf O O O Hf Hf O O O O O O Hf O O O O O O O O O O O O O U O O O In O O O O O O U In O U O In U O O In O O", "tags": "01101110110101000101001000100111001000011100110111111101000100000100111121112212122111121122111111222112222212221121222222121221111122122212111111111111111111111111111111", "positions_angstrom": [[2.528, 2.356, 7.888], [2.741, 8.316, 10.834], [8.581, 10.257, 10.735], [9.384, 2.866, 5.615], [7.181, 8.514, 15.946], [9.307, 2.251, 10.848], [4.772, 6.808, 15.352], [5.701, 1.542, 8.273], [4.32, 1.888, 10.495], [1.51, 7.625, 10.067], [9.777, 0.232, 5.885], [1.239, 6.143, 10.67], [1.121, 2.605, 8.662], [8.122, 1.234, 11.223], [4.651, 5.591, 5.345], [5.046, 5.304, 8.499], [5.757, 1.38, 6.66], [9.094, 9.044, 9.79], [10.267, 6.33, 7.7], [2.371, 6.902, 16.516], [6.161, 8.542, 8.003], [0.676, 4.146, 8.505], [4.441, 8.024, 12.958], [8.3, 8.687, 6.333], [2.06, 7.514, 8.486], [2.782, 2.344, 6.269], [3.625, 10.391, 12.036], [6.246, 7.569, 5.56], [6.214, 5.723, 7.468], [7.809, 7.982, 9.828], [0.043, 8.384, 10.218], [10.455, 5.374, 11.319], [2.756, 3.814, 5.581], [6.211, 10.37, 6.186], [6.87, 1.905, 10.487], [10.495, 1.789, 7.82], [9.468, 9.701, 8.339], [2.093, 6.323, 6.176], [4.251, 1.66, 6.047], [5.37, 8.878, 10.604], [1.293, 2.074, 10.156], [5.971, 7.27, 17.717], [6.706, 8.83, 6.506], [8.045, 3.649, 6.201], [4.057, 8.884, 11.599], [7.461, 6.262, 14.766], [3.29, 5.213, 6.164], [6.456, 9.688, 13.599], [6.387, 1.386, 15.212], [5.25, 6.574, 9.538], [3.985, 1.488, 12.024], [5.477, 3.965, 9.331], [1.482, 4.385, 15.023], [7.87, 1.214, 12.837], [1.117, 7.121, 7.215], [6.549, 0.781, 13.702], [1.428, 1.684, 5.62], [7.371, 4.934, 5.373], [9.78, 4.975, 8.467], [0.306, 2.341, 11.406], [6.162, 5.963, 5.862], [6.855, 2.518, 6.225], [9.676, 9.382, 6.768], [8.59, 4.231, 7.641], [10.389, 1.69, 6.189], [6.17, 7.959, 9.511], [3.717, 4.89, 7.694], [0.492, 8.458, 6.523], [6.103, 8.833, 17.111], [9.407, 5.214, 10.045], [5.584, 2.374, 9.64], [10.45, 7.243, 13.637], [3.569, 9.186, 24.655], [1.816, 6.412, 20.094], [3.798, 10.075, 18.576], [7.927, 2.884, 19.578], [1.82, 2.785, 24.225], [1.82, 8.034, 24.222], [8.785, 4.624, 20.327], [7.072, 6.745, 24.591], [3.557, 6.973, 19.022], [3.569, 5.37, 23.124], [5.32, 8.033, 24.223], [4.961, 4.264, 14.071], [2.131, 9.441, 15.301], [4.505, 1.904, 17.118], [4.784, 9.298, 16.217], [0.073, 0.12, 23.124], [6.274, 3.882, 16.559], [0.266, 1.412, 15.199], [0.068, 3.936, 24.648], [5.319, 9.5, 22.835], [2.067, 10.255, 19.798], [5.395, 10.101, 20.04], [5.26, 6.354, 20.402], [10.3, 1.154, 17.12], [4.192, 6.214, 17.327], [5.622, 1.901, 19.219], [0.071, 6.746, 24.591], [3.571, 1.496, 24.597], [1.82, 4.249, 22.833], [3.847, 3.264, 18.687], [3.268, 0.077, 16.634], [8.822, 9.504, 22.831], [1.822, 1.523, 22.643], [8.823, 6.775, 22.637], [8.82, 2.783, 24.218], [0.071, 9.187, 24.649], [8.949, 1.226, 20.51], [7.067, 3.934, 24.644], [5.317, 1.521, 22.637], [7.071, 1.494, 24.588], [6.175, 7.87, 14.331], [1.132, 4.595, 16.901], [5.32, 6.772, 22.639], [0.08, 5.508, 20.916], [5.318, 2.784, 24.218], [8.819, 4.252, 22.83], [8.826, 1.524, 22.635], [0.069, 5.369, 23.123], [1.822, 6.771, 22.639], [7.07, 0.118, 23.122], [6.45, 10.031, 18.143], [3.57, 3.937, 24.65], [3.152, 1.595, 15.173], [7.069, 5.369, 23.122], [3.57, 0.119, 23.128], [3.51, 5.648, 21.112], [0.538, 1.324, 12.63], [0.715, 6.2, 18.228], [2.207, 4.404, 19.343], [3.621, 10.236, 21.062], [1.823, 9.498, 22.831], [8.821, 8.036, 24.219], [10.035, 2.982, 20.702], [3.57, 6.744, 24.594], [0.07, 1.495, 24.594], [5.318, 4.251, 22.828], [8.202, 5.369, 18.528], [7.07, 9.185, 24.648], [7.163, 0.268, 20.935], [5.721, 8.238, 20.278], [5.051, 4.864, 18.901], [9.091, 7.595, 17.658], [3.381, 4.298, 16.941], [8.937, 0.676, 18.59], [7.038, 5.38, 20.991], [7.979, 5.93, 16.651], [0.446, 3.907, 11.893], [9.785, 6.149, 12.588], [1.484, 0.129, 17.793], [2.989, 7.606, 14.557], [10.115, 9.615, 16.329], [2.744, 1.868, 19.727], [1.322, 8.368, 19.523], [2.957, 2.549, 12.586], [1.514, 7.233, 13.291], [0.706, 2.829, 17.591], [0.428, 8.001, 17.154], [1.533, 3.023, 20.886], [5.298, 1.594, 13.016], [4.769, 2.986, 15.319], [8.408, 2.182, 16.688], [1.527, 2.662, 14.033], [7.006, 1.943, 17.873], [9.546, 4.814, 16.4], [10.289, 7.046, 15.291], [0.332, 10.184, 14.138], [0.244, 0.312, 20.854], [9.79, 8.698, 13.324]]}, "structure_after_r2SCAN": {"cell_angstrom": [10.5, 10.5, 30.0], "elements": "O O O O O O O O O Si O O Si Si O Si Si Si O O O O O O O Si O O O O O Si O O O O O O O O O O Si Si Si O Si O O O Si O O O Si Si O O Si Si Si O Si O Si Si O O Si O Si Si O Hf O O Hf Hf Hf O O Hf Hf O O O O Hf O O O O Hf Hf Hf Hf Hf O O O O Hf Hf O O O Hf O Hf O O O Hf Hf O O Hf O O Hf O Hf O O O Hf Hf O O O O O O Hf O O O O O O O O O O O O O U O O O In O O O O O O U In O U O In U O O In O O", "tags": "01101110110101000101001000100111001000011100110111111101000100000100111121112212122111121122111111222112222212221121222222121221111122122212111111111111111111111111111111", "positions_angstrom": [[2.528, 2.356, 7.888], [2.704, 8.438, 10.77], [8.573, 10.267, 10.726], [9.384, 2.866, 5.615], [7.144, 8.558, 15.844], [9.282, 2.259, 10.764], [4.782, 6.895, 15.193], [5.701, 1.542, 8.273], [4.283, 1.97, 10.451], [1.501, 7.655, 10.056], [9.777, 0.232, 5.885], [1.28, 6.175, 10.71], [1.121, 2.605, 8.662], [8.11, 1.243, 11.199], [4.651, 5.591, 5.345], [5.046, 5.304, 8.499], [5.757, 1.38, 6.66], [9.075, 9.045, 9.785], [10.267, 6.33, 7.7], [2.326, 6.894, 16.279], [6.161, 8.542, 8.003], [0.676, 4.146, 8.505], [4.366, 8.106, 12.864], [8.3, 8.687, 6.333], [2.06, 7.514, 8.486], [2.782, 2.344, 6.269], [3.611, 10.506, 11.994], [6.246, 7.569, 5.56], [6.214, 5.723, 7.468], [7.786, 7.989, 9.846], [0.013, 8.365, 10.214], [10.467, 5.418, 11.313], [2.756, 3.814, 5.581], [6.211, 10.37, 6.186], [6.834, 1.887, 10.492], [10.495, 1.789, 7.82], [9.468, 9.701, 8.339], [2.093, 6.323, 6.176], [4.251, 1.66, 6.047], [5.341, 8.941, 10.553], [1.319, 2.097, 10.15], [5.942, 7.467, 17.686], [6.706, 8.83, 6.506], [8.045, 3.649, 6.201], [4.018, 8.998, 11.525], [7.538, 6.497, 14.45], [3.29, 5.213, 6.164], [6.371, 9.813, 13.515], [6.325, 1.475, 15.172], [5.243, 6.584, 9.539], [3.985, 1.597, 11.986], [5.518, 3.981, 9.319], [1.614, 4.576, 14.737], [7.891, 1.282, 12.818], [1.117, 7.121, 7.215], [6.547, 0.888, 13.667], [1.428, 1.684, 5.62], [7.371, 4.934, 5.373], [9.78, 4.975, 8.467], [0.265, 2.354, 11.331], [6.162, 5.963, 5.862], [6.855, 2.518, 6.225], [9.676, 9.382, 6.768], [8.59, 4.231, 7.641], [10.389, 1.69, 6.189], [6.152, 7.974, 9.507], [3.717, 4.89, 7.694], [0.492, 8.458, 6.523], [6.065, 8.986, 17.014], [9.425, 5.245, 10.046], [5.582, 2.393, 9.619], [10.301, 7.458, 13.55], [3.556, 9.632, 24.402], [1.832, 6.73, 19.884], [3.736, 10.282, 18.432], [7.856, 3.22, 19.322], [1.807, 3.231, 23.972], [1.807, 8.48, 23.97], [8.758, 4.972, 20.05], [7.058, 7.191, 24.339], [3.467, 7.325, 18.725], [3.556, 5.816, 22.872], [5.307, 8.479, 23.971], [5.227, 4.32, 14.077], [1.994, 9.458, 15.329], [4.179, 2.007, 16.906], [4.738, 9.367, 16.094], [0.06, 0.566, 22.871], [6.036, 3.725, 16.648], [0.21, 1.538, 14.995], [0.054, 4.382, 24.396], [5.305, 9.946, 22.583], [2.021, 10.638, 19.648], [5.374, 10.492, 19.849], [5.281, 6.74, 20.131], [10.299, 1.515, 16.928], [4.203, 6.398, 17.173], [5.538, 2.14, 18.938], [0.058, 7.192, 24.338], [3.558, 1.942, 24.345], [1.807, 4.695, 22.58], [3.888, 3.473, 18.436], [3.238, 0.178, 16.536], [8.809, 9.95, 22.579], [1.809, 1.969, 22.39], [8.81, 7.221, 22.384], [8.807, 3.229, 23.965], [0.058, 9.633, 24.396], [8.905, 1.61, 20.284], [7.054, 4.38, 24.392], [5.303, 1.967, 22.384], [7.058, 1.94, 24.336], [6.138, 7.964, 14.18], [1.225, 4.944, 16.611], [5.307, 7.218, 22.387], [0.066, 5.864, 20.654], [5.305, 3.23, 23.966], [8.806, 4.698, 22.577], [8.812, 1.97, 22.383], [0.056, 5.815, 22.87], [1.809, 7.217, 22.387], [7.057, 0.564, 22.87], [6.424, 10.274, 17.92], [3.557, 4.383, 24.398], [3.081, 1.543, 14.883], [7.056, 5.815, 22.87], [3.557, 0.565, 22.876], [3.513, 6.053, 20.854], [0.596, 1.312, 12.498], [0.663, 6.574, 17.989], [2.193, 4.764, 19.066], [3.599, 10.68, 20.841], [1.81, 9.944, 22.578], [8.808, 8.482, 23.967], [10.024, 3.344, 20.374], [3.556, 7.19, 24.342], [0.057, 1.941, 24.342], [5.304, 4.696, 22.576], [8.349, 5.634, 18.2], [7.057, 9.631, 24.396], [7.146, 0.656, 20.696], [5.663, 8.63, 20.066], [4.978, 5.155, 18.712], [9.079, 7.954, 17.522], [3.394, 4.477, 16.695], [8.883, 1.011, 18.351], [7.042, 5.804, 20.71], [8.256, 6.373, 16.348], [0.404, 3.915, 11.874], [9.826, 6.219, 12.576], [1.417, 0.371, 17.626], [2.923, 7.689, 14.433], [10.048, 9.885, 16.244], [2.641, 2.203, 19.462], [1.24, 8.712, 19.27], [3.07, 2.742, 12.617], [1.345, 7.769, 13.191], [0.81, 3.134, 17.26], [0.476, 8.41, 17.125], [1.511, 3.45, 20.642], [5.313, 1.716, 12.955], [4.54, 3.006, 15.058], [8.476, 2.518, 16.416], [1.424, 2.791, 13.867], [7.026, 2.177, 17.581], [9.602, 5.016, 16.076], [10.186, 7.267, 15.221], [0.294, 10.235, 14.015], [0.208, 0.688, 20.612], [9.505, 8.849, 13.276]]}, "run_times": ["melt and quench of 2 cells with the learned potential PET-MAD, 64 runs (170 atoms): 2,720 to 5,560 s each on 4 vCPUs (AMD EPYC, Intel Xeon).", "r²SCAN relaxation, 128 runs (170 atoms): 458 to 3,159 s each on 16 vCPUs (AMD EPYC, Intel Xeon).", "HSE06 single point, 4 runs (170 atoms): 828 to 1,350 s each on 16 vCPUs (AMD EPYC, Intel Xeon)."]}